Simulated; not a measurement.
{"material": "amorphous Si₀.₉Hf₀.₁O₂ on SiGe", "family": "amorphous insulators on silicon, germanium and other cubic channels", "design": {"channel": "SiGe", "host": "Si", "guest": "Hf", "share": 0.1, "nitrogen": 0}, "what": "one periodic stack of amorphous Si₀.₉Hf₀.₁O₂ and SiGe(001), with two interfaces", "formula": "Hf4Ge44O104Si84", "method": "A stack is periodic, with two abrupt interfaces on SiGe(001), and has no native oxide, interlayer, hydrogen or fixed charge. The insulator has just enough extra anions to take the electrons of the faces' cut bonds. The channel is an unstrained, ordered cell of eight atoms, and not a random alloy. The insulator was melted and quenched between the faces by the learned potential PET-MAD, with every mass set to 25 u, under restraints that keep the channel whole, its back bonds free of anions, the anions apart and the film unpolarised. Then r²SCAN relaxed it for up to about eight steps at one k-point, with the channel's inner planes held, and lined up the two sides by the potentials at their atoms. The insulator's edges are medians over 6 cells of the glass alone, which PET-MAD quenched and r²SCAN relaxed. They are from PBE0 with 1/ε∞ of exact exchange, in one snapshot of PET-MAD's zero-point and 300 K vibrations. The channel's edges are HSE06's at r²SCAN's lattice, with the valence edge raised as spin–orbit coupling raises r²SCAN's. The code is our DFT code, but for the channel's lattice and spin–orbit shift and the glass's ε∞, which are VASP's.", "check_against_measurements": {"summary": "This method failed its check, against internal photoemission from one group on 12 channels and photoemission from seven groups on silicon. Between channels, a change in the insulator's conduction edge over the channel's valence edge was 0.68 eV off (root mean square), where 0.5 was allowed and predicting no change gives 0.70. A change of insulator was 0.69 eV off for electrons, against 0.64, and 0.87 for holes, against 0.92. Without silica, both were about twice as far off as predicting no change. Against internal photoemission, the conduction edges of insulators other than silica lay 0.5 eV too low on silicon, on average, and 0.5 eV too high on germanium. Barriers for holes were 0.7 eV too high on average, and Al₂O₃'s and HfO₂'s on silicon 0.9 to 2.3 eV too high. Nine of the alloy channels weren't compared, SiGe among them. The channel's gap, which the barrier for electrons subtracts, is unchecked, as are the density, the permittivity and the bonds.", "properties": {}}, "caveats": ["The potential feels no long-range field, and it sets where the ions near the interface end up, and so the interface's dipole. Melting eight pairs again in r²SCAN moved their mean barriers by up to 0.7 eV, and the standard errors leave that out.", "A stack has a gap if r²SCAN gives it over 0.3 eV at its one k-point. The others are averaged in, and the mean is unsound if they are the majority.", "By our own rule, a cell is partly crystallised if its cations' strongest Bragg peak is over half a perfect crystal's. Glassy ones have 0.15 to 0.4 of it, and some lie between.", "The hybrid's gaps of these glasses can miss those of real films by about 2 eV either way. Silica's is 9.9 eV against a measured 8.9 (Afanas'ev and Stesmans, 2000)."], "this_stack": {"electron_barrier_ev": 3.558, "hole_barrier_ev": 4.693, "r2scan_gap_at_one_k_point_ev": 0.464}, "mean_of_all_stacks": {"electron_barrier_ev": 3.207, "hole_barrier_ev": 5.045, "percent_with_a_gap": 70.0}, "partly_crystallised": false, "strongest_bragg_peak_of_the_cations": 0.174, "mean_atom_of_the_channel_faces": {"bonds_to_insulator_anions": 1.938, "bonds_to_insulator_cations": 0.0, "bonds_along_the_face": 0.0, "share_with_under_four_bonds": 0.125}, "largest_force_left_ev_angstrom": 0.061, "quench_ps": 13.8, "structure_from_learned_potential": {"lattice_angstrom": [[11.106, 0.0, 0.0], [0.0, 11.106, 0.0], [0.0, 0.0, 33.192]], "sites_fractional": [["Si", 0.0239, 0.0191, 0.417], ["Ge", 0.2365, 0.2268, 0.4145], ["Si", 0.0019, 0.5046, 0.4111], ["Ge", 0.2057, 0.7123, 0.413], ["Si", 0.5119, 0.0063, 0.4277], ["Ge", 0.7895, 0.2975, 0.4315], ["Si", 0.5169, 0.5229, 0.4158], ["Ge", 0.723, 0.7483, 0.4255], ["Si", 0.1214, 0.3711, 0.3735], ["Ge", 0.3904, 0.1175, 0.378], ["Si", 0.1143, 0.8742, 0.3742], ["Ge", 0.3732, 0.6223, 0.3747], ["Si", 0.6284, 0.3741, 0.38], ["Ge", 0.8773, 0.138, 0.3811], ["Si", 0.617, 0.8824, 0.3795], ["Ge", 0.8703, 0.6378, 0.3776], ["Si", 0.0, 0.246, 0.334], ["Ge", 0.2516, 0.9985, 0.3357], ["Si", 0.9979, 0.7501, 0.3335], ["Ge", 0.2475, 0.4975, 0.3334], ["Si", 0.5075, 0.2509, 0.3366], ["Ge", 0.7491, 0.0056, 0.3382], ["Si", 0.5014, 0.7535, 0.3358], ["Ge", 0.7456, 0.5029, 0.3364], ["Si", 0.1223, 0.125, 0.2928], ["Ge", 0.3778, 0.375, 0.2928], ["Si", 0.1223, 0.625, 0.2928], ["Ge", 0.3778, 0.875, 0.2928], ["Si", 0.6223, 0.125, 0.2928], ["Ge", 0.8778, 0.375, 0.2928], ["Si", 0.6223, 0.625, 0.2928], ["Ge", 0.8778, 0.875, 0.2928], ["Si", 0.0027, 0.0, 0.2509], ["Ge", 0.2472, 0.25, 0.2509], ["Si", 0.0027, 0.5, 0.2509], ["Ge", 0.2472, 0.75, 0.2509], ["Si", 0.5027, 0.0, 0.2509], ["Ge", 0.7472, 0.25, 0.2509], ["Si", 0.5027, 0.5, 0.2509], ["Ge", 0.7472, 0.75, 0.2509], ["Si", 0.1223, 0.375, 0.2091], ["Ge", 0.3778, 0.125, 0.2091], ["Si", 0.1223, 0.875, 0.2091], ["Ge", 0.3778, 0.625, 0.2091], ["Si", 0.6223, 0.375, 0.2091], ["Ge", 0.8778, 0.125, 0.2091], ["Si", 0.6223, 0.875, 0.2091], ["Ge", 0.8778, 0.625, 0.2091], ["Si", 0.0027, 0.25, 0.1673], ["Ge", 0.2472, 0.0, 0.1673], ["Si", 0.0027, 0.75, 0.1673], ["Ge", 0.2472, 0.5, 0.1673], ["Si", 0.5027, 0.25, 0.1673], ["Ge", 0.7472, 0.0, 0.1673], ["Si", 0.5027, 0.75, 0.1673], ["Ge", 0.7472, 0.5, 0.1673], ["Si", 0.1223, 0.125, 0.1255], ["Ge", 0.3778, 0.375, 0.1255], ["Si", 0.1223, 0.625, 0.1255], ["Ge", 0.3778, 0.875, 0.1255], ["Si", 0.6223, 0.125, 0.1255], ["Ge", 0.8778, 0.375, 0.1255], ["Si", 0.6223, 0.625, 0.1255], ["Ge", 0.8778, 0.875, 0.1255], ["Si", 0.0028, 0.0012, 0.0827], ["Ge", 0.2409, 0.2553, 0.0829], ["Si", 0.0084, 0.5005, 0.0841], ["Ge", 0.2562, 0.7423, 0.0829], ["Si", 0.4908, 0.0068, 0.0855], ["Ge", 0.7483, 0.2452, 0.084], ["Si", 0.5042, 0.4913, 0.0809], ["Ge", 0.7556, 0.7465, 0.0863], ["Si", 0.1146, 0.3773, 0.0383], ["Ge", 0.4036, 0.1701, 0.0428], ["Si", 0.1301, 0.8757, 0.0436], ["Ge", 0.389, 0.6216, 0.0373], ["Si", 0.6228, 0.3552, 0.0384], ["Ge", 0.8803, 0.1306, 0.0407], ["Si", 0.6158, 0.8705, 0.0526], ["Ge", 0.9028, 0.641, 0.0437], ["Si", 0.9642, 0.2831, 0.996], ["Ge", 0.2839, 0.0073, 0.0195], ["Si", 0.0363, 0.7462, 0.9956], ["Ge", 0.2282, 0.519, 0.9958], ["Si", 0.578, 0.2423, 0.9733], ["Ge", 0.7185, 0.0085, 0.0127], ["Si", 0.5707, 0.714, 0.0079], ["Ge", 0.7712, 0.4924, 0.0161], ["O", 0.7146, 0.3027, 0.8408], ["O", 0.0774, 0.1321, 0.6348], ["Si", 0.0138, 0.4656, 0.7995], ["Si", 0.9851, 0.951, 0.5044], ["Si", 0.3347, 0.4617, 0.5632], ["O", 0.724, 0.7972, 0.4745], ["O", 0.1542, 0.4892, 0.8073], ["Si", 0.4443, 0.3883, 0.6485], ["O", 0.127, 0.8277, 0.7259], ["Si", 0.0066, 0.9105, 0.7281], ["O", 0.4956, 0.9903, 0.9182], ["O", 0.2095, 0.6103, 0.6518], ["O", 0.3103, 0.8436, 0.5281], ["Si", 0.5308, 0.7498, 0.8468], ["O", 0.886, 0.2473, 0.8925], ["O", 0.28, 0.6412, 0.8524], ["O", 0.7012, 0.9264, 0.5994], ["O", 0.2531, 0.9872, 0.9221], ["Si", 0.4931, 0.9081, 0.6949], ["O", 0.8789, 0.847, 0.7146], ["Hf", 0.3107, 0.4739, 0.834], ["O", 0.6296, 0.0892, 0.8575], ["Si", 0.7809, 0.8134, 0.8576], ["O", 0.499, 0.2204, 0.5057], ["Si", 0.1735, 0.991, 0.881], ["O", 0.1256, 0.6398, 0.9806], ["O", 0.8069, 0.6847, 0.8374], ["O", 0.8662, 0.388, 0.9845], ["O", 0.7494, 0.4668, 0.8841], ["O", 0.2818, 0.6463, 0.7265], ["O", 0.6415, 0.5139, 0.5902], ["Si", 0.4709, 0.2595, 0.7799], ["O", 0.5579, 0.6795, 0.8899], ["O", 0.864, 0.0343, 0.9319], ["O", 0.2514, 0.3173, 0.8542], ["O", 0.6026, 0.197, 0.7843], ["O", 0.0247, 0.356, 0.6206], ["O", 0.7286, 0.1893, 0.519], ["Si", 0.6906, 0.1695, 0.8219], ["O", 0.6235, 0.62, 0.4211], ["Si", 0.6837, 0.4049, 0.6187], ["O", 0.723, 0.5024, 0.7981], ["O", 0.4051, 0.5617, 0.5369], ["O", 0.3182, 0.3505, 0.5331], ["Si", 0.1822, 0.8482, 0.5521], ["O", 0.6431, 0.8417, 0.8441], ["O", 0.4474, 0.5016, 0.4587], ["Si", 0.9538, 0.4689, 0.6395], ["O", 0.5886, 0.385, 0.6546], ["O", 0.3757, 0.1779, 0.8036], ["Si", 0.7934, 0.2596, 0.5565], ["O", 0.1374, 0.2201, 0.5676], ["O", 0.2503, 0.7719, 0.459], ["O", 0.0508, 0.0618, 0.8921], ["O", 0.971, 0.9438, 0.4549], ["Si", 0.8049, 0.6209, 0.7929], ["O", 0.8708, 0.9147, 0.8401], ["O", 0.9432, 0.4054, 0.8379], ["O", 0.7488, 0.939, 0.7717], ["O", 0.4771, 0.0535, 0.6959], ["O", 0.4199, 0.9372, 0.4582], ["Si", 0.3765, 0.9226, 0.9364], ["O", 0.4384, 0.4466, 0.8845], ["O", 0.1927, 0.4374, 0.7118], ["O", 0.2074, 0.5176, 0.5778], ["O", 0.945, 0.5886, 0.7853], ["O", 0.1734, 0.8576, 0.8608], ["Si", 0.0564, 0.3873, 0.7158], ["O", 0.5544, 0.7764, 0.5699], ["O", 0.9059, 0.1898, 0.5781], ["Si", 0.3556, 0.2437, 0.5033], ["O", 0.2911, 0.1209, 0.518], ["O", 0.6959, 0.2808, 0.593], ["Si", 0.8618, 0.9866, 0.798], ["Si", 0.3852, 0.1682, 0.6966], ["O", 0.376, 0.8556, 0.719], ["Si", 0.407, 0.4391, 0.933], ["Si", 0.8334, 0.3597, 0.8662], ["Si", 0.2753, 0.7782, 0.8366], ["O", 0.9854, 0.9661, 0.7735], ["O", 0.5255, 0.6288, 0.8197], ["O", 0.1678, 0.7478, 0.587], ["Hf", 0.6108, 0.4806, 0.8431], ["O", 0.9782, 0.4769, 0.6876], ["O", 0.1019, 0.5966, 0.4309], ["Si", 0.0308, 0.2247, 0.6005], ["O", 0.2351, 0.0758, 0.8484], ["Si", 0.6074, 0.1212, 0.5024], ["Si", 0.484, 0.6959, 0.9309], ["Si", 0.1068, 0.1311, 0.6821], ["Si", 0.7474, 0.8364, 0.737], ["O", 0.8585, 0.954, 0.5259], ["Si", 0.1477, 0.617, 0.6073], ["O", 0.3937, 0.2543, 0.6577], ["O", 0.8035, 0.8125, 0.9056], ["O", 0.4273, 0.2562, 0.7338], ["O", 0.4686, 0.392, 0.8042], ["O", 0.3059, 0.2787, 0.4588], ["Si", 0.8556, 0.8909, 0.9425], ["O", 0.4982, 0.8651, 0.6471], ["O", 0.9111, 0.4168, 0.4359], ["O", 0.2471, 0.1185, 0.6967], ["O", 0.4117, 0.8323, 0.8442], ["O", 0.3673, 0.7811, 0.9231], ["O", 0.0504, 0.2514, 0.7006], ["Si", 0.4872, 0.5848, 0.4979], ["O", 0.0058, 0.5855, 0.6153], ["O", 0.6205, 0.2002, 0.9273], ["Hf", 0.7134, 0.8563, 0.5354], ["O", 0.7642, 0.8896, 0.9798], ["O", 0.2668, 0.4512, 0.9478], ["O", 0.7469, 0.705, 0.7581], ["O", 0.4625, 0.3263, 0.9589], ["O", 0.0119, 0.2086, 0.9565], ["O", 0.554, 0.7749, 0.964], ["O", 0.3737, 0.9252, 0.9852], ["O", 0.6015, 0.11, 0.9947], ["O", 0.0049, 0.3778, 0.7609], ["O", 0.4068, 0.42, 0.6029], ["O", 0.425, 0.1837, 0.882], ["O", 0.0705, 0.8409, 0.5205], ["Si", 0.5817, 0.8566, 0.6074], ["O", 0.6258, 0.5521, 0.5038], ["O", 0.03, 0.0197, 0.6983], ["Si", 0.3197, 0.1915, 0.8482], ["O", 0.1813, 0.9827, 0.5716], ["O", 0.6697, 0.6102, 0.9984], ["Si", 0.2614, 0.7844, 0.7397], ["O", 0.9797, 0.8246, 0.9584], ["O", 0.8371, 0.3917, 0.5412], ["O", 0.3951, 0.4906, 0.679], ["O", 0.8062, 0.7075, 0.5508], ["O", 0.592, 0.9938, 0.5229], ["Si", 0.9539, 0.1407, 0.917], ["Hf", 0.7469, 0.548, 0.5452], ["O", 0.8227, 0.1233, 0.8089], ["O", 0.6229, 0.8606, 0.7123], ["O", 0.2581, 0.7909, 0.7883], ["O", 0.1312, 0.1119, 0.4293], ["Si", 0.168, 0.1002, 0.5426], ["O", 0.8121, 0.4502, 0.6358], ["O", 0.4649, 0.5645, 0.9502], ["Si", 0.5443, 0.1135, 0.8966], ["Si", 0.2671, 0.5474, 0.6915], ["Si", 0.3646, 0.8226, 0.4837], ["O", 0.6071, 0.0929, 0.452], ["O", 0.4714, 0.7248, 0.4852], ["O", 0.0586, 0.0755, 0.5116]]}, "structure_after_r2scan": {"lattice_angstrom": [[11.106, 0.0, 0.0], [0.0, 11.106, 0.0], [0.0, 0.0, 33.192]], "sites_fractional": [["Si", 0.0254, 0.0163, 0.4168], ["Ge", 0.2362, 0.2274, 0.4148], ["Si", 0.008, 0.5059, 0.4122], ["Ge", 0.2082, 0.7144, 0.413], ["Si", 0.5142, 0.003, 0.4267], ["Ge", 0.7989, 0.3073, 0.4397], ["Si", 0.5237, 0.5159, 0.4151], ["Ge", 0.7251, 0.7449, 0.4231], ["Si", 0.1224, 0.3701, 0.3738], ["Ge", 0.391, 0.1186, 0.3786], ["Si", 0.1169, 0.8732, 0.3726], ["Ge", 0.3751, 0.6197, 0.3748], ["Si", 0.6358, 0.3654, 0.3787], ["Ge", 0.8701, 0.1406, 0.3822], ["Si", 0.6184, 0.8805, 0.3786], ["Ge", 0.8731, 0.6348, 0.3772], ["Si", 0.9983, 0.2443, 0.3351], ["Ge", 0.253, 0.9998, 0.3357], ["Si", 0.9975, 0.7492, 0.3332], ["Ge", 0.2468, 0.4965, 0.3335], ["Si", 0.507, 0.2509, 0.3361], ["Ge", 0.7502, 0.0054, 0.3378], ["Si", 0.5014, 0.7522, 0.336], ["Ge", 0.7462, 0.5012, 0.3364], ["Si", 0.1223, 0.125, 0.2928], ["Ge", 0.3778, 0.375, 0.2928], ["Si", 0.1223, 0.625, 0.2928], ["Ge", 0.3778, 0.875, 0.2928], ["Si", 0.6223, 0.125, 0.2928], ["Ge", 0.8778, 0.375, 0.2928], ["Si", 0.6223, 0.625, 0.2928], ["Ge", 0.8778, 0.875, 0.2928], ["Si", 0.0027, 0.0, 0.2509], ["Ge", 0.2472, 0.25, 0.2509], ["Si", 0.0027, 0.5, 0.2509], ["Ge", 0.2472, 0.75, 0.2509], ["Si", 0.5027, 0.0, 0.2509], ["Ge", 0.7472, 0.25, 0.2509], ["Si", 0.5027, 0.5, 0.2509], ["Ge", 0.7472, 0.75, 0.2509], ["Si", 0.1223, 0.375, 0.2091], ["Ge", 0.3778, 0.125, 0.2091], ["Si", 0.1223, 0.875, 0.2091], ["Ge", 0.3778, 0.625, 0.2091], ["Si", 0.6223, 0.375, 0.2091], ["Ge", 0.8778, 0.125, 0.2091], ["Si", 0.6223, 0.875, 0.2091], ["Ge", 0.8778, 0.625, 0.2091], ["Si", 0.0027, 0.25, 0.1673], ["Ge", 0.2472, 0.0, 0.1673], ["Si", 0.0027, 0.75, 0.1673], ["Ge", 0.2472, 0.5, 0.1673], ["Si", 0.5027, 0.25, 0.1673], ["Ge", 0.7472, 0.0, 0.1673], ["Si", 0.5027, 0.75, 0.1673], ["Ge", 0.7472, 0.5, 0.1673], ["Si", 0.1223, 0.125, 0.1255], ["Ge", 0.3778, 0.375, 0.1255], ["Si", 0.1223, 0.625, 0.1255], ["Ge", 0.3778, 0.875, 0.1255], ["Si", 0.6223, 0.125, 0.1255], ["Ge", 0.8778, 0.375, 0.1255], ["Si", 0.6223, 0.625, 0.1255], ["Ge", 0.8778, 0.875, 0.1255], ["Si", 0.0021, 0.0016, 0.0823], ["Ge", 0.2398, 0.2559, 0.0832], ["Si", 0.0064, 0.5034, 0.0834], ["Ge", 0.2544, 0.7447, 0.0823], ["Si", 0.4906, 0.0064, 0.0855], ["Ge", 0.7471, 0.2448, 0.0834], ["Si", 0.501, 0.4917, 0.0802], ["Ge", 0.7547, 0.7485, 0.086], ["Si", 0.1135, 0.3786, 0.0374], ["Ge", 0.4055, 0.1745, 0.043], ["Si", 0.1299, 0.8786, 0.0416], ["Ge", 0.3858, 0.6235, 0.0363], ["Si", 0.6196, 0.3537, 0.0376], ["Ge", 0.8788, 0.1296, 0.0393], ["Si", 0.615, 0.8718, 0.0515], ["Ge", 0.9008, 0.6447, 0.0421], ["Si", 0.9616, 0.2851, 0.9957], ["Ge", 0.291, 0.0093, 0.0191], ["Si", 0.035, 0.7481, 0.9942], ["Ge", 0.2258, 0.5209, 0.9946], ["Si", 0.5801, 0.2444, 0.9705], ["Ge", 0.7157, 0.0091, 0.0106], ["Si", 0.5671, 0.7149, 0.0075], ["Ge", 0.7689, 0.4926, 0.0168], ["O", 0.7206, 0.2991, 0.8356], ["O", 0.0786, 0.1265, 0.6317], ["Si", 0.0194, 0.4603, 0.7969], ["Si", 0.9941, 0.9435, 0.5041], ["Si", 0.3413, 0.4587, 0.5623], ["O", 0.7265, 0.795, 0.4722], ["O", 0.1592, 0.491, 0.8039], ["Si", 0.4537, 0.3812, 0.6467], ["O", 0.1274, 0.8082, 0.7231], ["Si", 0.0104, 0.8962, 0.7231], ["O", 0.4968, 0.9959, 0.9143], ["O", 0.2193, 0.5969, 0.6516], ["O", 0.317, 0.836, 0.5281], ["Si", 0.5271, 0.7422, 0.8443], ["O", 0.8861, 0.2447, 0.8898], ["O", 0.2708, 0.6468, 0.8513], ["O", 0.7065, 0.9115, 0.598], ["O", 0.2559, 0.9933, 0.9198], ["Si", 0.4939, 0.8923, 0.6901], ["O", 0.8813, 0.8356, 0.7096], ["Hf", 0.3179, 0.4859, 0.8303], ["O", 0.6429, 0.085, 0.8555], ["Si", 0.7837, 0.8114, 0.8531], ["O", 0.5057, 0.2161, 0.5033], ["Si", 0.1753, 0.9987, 0.8791], ["O", 0.1249, 0.6426, 0.9787], ["O", 0.8275, 0.6834, 0.8359], ["O", 0.8619, 0.3876, 0.9839], ["O", 0.7469, 0.4586, 0.8815], ["O", 0.2855, 0.6299, 0.727], ["O", 0.6556, 0.517, 0.5893], ["Si", 0.4717, 0.2518, 0.7758], ["O", 0.5599, 0.6863, 0.8888], ["O", 0.8646, 0.0367, 0.9316], ["O", 0.2611, 0.3282, 0.8507], ["O", 0.6003, 0.1848, 0.7824], ["O", 0.037, 0.3522, 0.6187], ["O", 0.735, 0.1838, 0.517], ["Si", 0.696, 0.1642, 0.8181], ["O", 0.6268, 0.6162, 0.4195], ["Si", 0.6925, 0.4029, 0.6164], ["O", 0.718, 0.5107, 0.7981], ["O", 0.4093, 0.5581, 0.5352], ["O", 0.3285, 0.3435, 0.534], ["Si", 0.19, 0.8418, 0.5528], ["O", 0.6459, 0.8229, 0.836], ["O", 0.4559, 0.4919, 0.458], ["Si", 0.9631, 0.4614, 0.6388], ["O", 0.598, 0.3823, 0.6523], ["O", 0.3671, 0.1785, 0.798], ["Si", 0.7987, 0.2581, 0.5536], ["O", 0.1447, 0.2153, 0.5656], ["O", 0.2465, 0.7822, 0.4584], ["O", 0.0503, 0.0624, 0.8915], ["O", 0.9804, 0.9361, 0.4547], ["Si", 0.8109, 0.6198, 0.7918], ["O", 0.8668, 0.9153, 0.8339], ["O", 0.9464, 0.405, 0.8359], ["O", 0.7508, 0.9416, 0.764], ["O", 0.4788, 0.0379, 0.6905], ["O", 0.4239, 0.9361, 0.4582], ["Si", 0.3794, 0.9291, 0.9341], ["O", 0.4404, 0.45, 0.883], ["O", 0.1992, 0.4191, 0.7098], ["O", 0.2128, 0.5133, 0.5763], ["O", 0.9458, 0.5777, 0.7805], ["O", 0.1759, 0.8681, 0.857], ["Si", 0.0621, 0.3709, 0.7147], ["O", 0.5613, 0.7649, 0.5648], ["O", 0.9112, 0.1905, 0.5757], ["Si", 0.3621, 0.2386, 0.5029], ["O", 0.3019, 0.1141, 0.518], ["O", 0.6994, 0.281, 0.5894], ["Si", 0.8633, 0.9848, 0.7913], ["Si", 0.3927, 0.1571, 0.6915], ["O", 0.3764, 0.8396, 0.7142], ["Si", 0.4067, 0.443, 0.9313], ["Si", 0.8358, 0.3564, 0.8632], ["Si", 0.2744, 0.7822, 0.834], ["O", 0.9872, 0.9584, 0.7675], ["O", 0.5032, 0.6137, 0.8211], ["O", 0.178, 0.7429, 0.5885], ["Hf", 0.6076, 0.4675, 0.841], ["O", 0.9848, 0.4628, 0.687], ["O", 0.1065, 0.5994, 0.4314], ["Si", 0.0369, 0.2218, 0.5979], ["O", 0.233, 0.0897, 0.8479], ["Si", 0.6132, 0.1161, 0.5006], ["Si", 0.484, 0.7008, 0.9295], ["Si", 0.1115, 0.1196, 0.6786], ["Si", 0.7499, 0.8303, 0.7325], ["O", 0.8657, 0.9514, 0.5245], ["Si", 0.1561, 0.6104, 0.6075], ["O", 0.4072, 0.2438, 0.6527], ["O", 0.8008, 0.822, 0.9013], ["O", 0.4364, 0.2434, 0.7288], ["O", 0.4748, 0.3838, 0.8002], ["O", 0.3047, 0.2758, 0.4598], ["Si", 0.852, 0.8925, 0.9402], ["O", 0.5002, 0.8469, 0.6426], ["O", 0.9197, 0.4241, 0.4397], ["O", 0.2533, 0.113, 0.6915], ["O", 0.413, 0.8313, 0.8412], ["O", 0.3692, 0.7876, 0.9211], ["O", 0.0519, 0.2341, 0.7002], ["Si", 0.4905, 0.5815, 0.4961], ["O", 0.0139, 0.5812, 0.616], ["O", 0.6222, 0.2054, 0.9238], ["Hf", 0.7218, 0.8515, 0.5321], ["O", 0.7582, 0.8912, 0.9767], ["O", 0.2667, 0.4527, 0.9466], ["O", 0.7523, 0.7061, 0.7577], ["O", 0.4646, 0.3299, 0.9568], ["O", 0.0096, 0.2135, 0.9553], ["O", 0.5542, 0.776, 0.9633], ["O", 0.3792, 0.9339, 0.9827], ["O", 0.6007, 0.1103, 0.9905], ["O", 0.0138, 0.3649, 0.7603], ["O", 0.4153, 0.4236, 0.6023], ["O", 0.4382, 0.1893, 0.874], ["O", 0.076, 0.8334, 0.5221], ["Si", 0.5868, 0.8405, 0.6036], ["O", 0.6305, 0.5556, 0.5025], ["O", 0.0433, 0.0003, 0.6924], ["Si", 0.323, 0.2, 0.8439], ["O", 0.1909, 0.9771, 0.5718], ["O", 0.6626, 0.608, 0.9989], ["Si", 0.2634, 0.7709, 0.7369], ["O", 0.9738, 0.8224, 0.9566], ["O", 0.8426, 0.3891, 0.5376], ["O", 0.403, 0.4755, 0.6798], ["O", 0.8185, 0.7047, 0.547], ["O", 0.5992, 0.9898, 0.5221], ["Si", 0.954, 0.1421, 0.9162], ["Hf", 0.7552, 0.547, 0.5425], ["O", 0.8271, 0.1222, 0.8025], ["O", 0.6238, 0.8455, 0.7079], ["O", 0.2622, 0.7887, 0.7853], ["O", 0.129, 0.113, 0.4282], ["Si", 0.1782, 0.0933, 0.5421], ["O", 0.8224, 0.439, 0.6342], ["O", 0.4622, 0.5694, 0.9482], ["Si", 0.5509, 0.1162, 0.8926], ["Si", 0.2739, 0.5317, 0.6913], ["Si", 0.3661, 0.8211, 0.4827], ["O", 0.6127, 0.0866, 0.4506], ["O", 0.4674, 0.7178, 0.4806], ["O", 0.0701, 0.0664, 0.5109]]}, "definitions": "The barrier for holes is the channel's valence edge less the insulator's, and that for electrons is the insulator's conduction edge less the channel's. By our own rule, the glass's valence edge passes over one filled level for every 20 anions, which in oxides usually puts it 0.2 to 0.7 eV under the highest, and with nitrogen can put it further. Its conduction edge passes over up to as many empty levels that are spread over fewer than ten atoms.", "run_times": ["r²SCAN and HSE06 on the channel's crystal in our DFT code (8 atoms): 40 s on 16 vCPUs (AMD EPYC).", "melt, quench and vibrations of the glass with PET-MAD, 6 runs (114 atoms): 2,569 to 2,647 s each on 4 vCPUs (AMD EPYC).", "r²SCAN relaxation of the glass in our DFT code, 6 runs (114 atoms): 123 to 323 s each on 16 vCPUs (AMD EPYC, Intel Xeon).", "levels of the glass in our DFT code, once with HSE06 and twice with dielectric-dependent PBE0, 6 runs (114 atoms): 223 to 369 s each on 16 vCPUs (AMD EPYC, Intel Xeon).", "melt and quench of the insulator on the channel with PET-MAD, 10 runs (236 atoms): 541 to 1,343 s each on 16 vCPUs (AMD EPYC, Intel Xeon).", "r²SCAN relaxation of the stack in our DFT code, 10 runs (236 atoms): 123 to 351 s each on 16 vCPUs (AMD EPYC, Intel Xeon)."]}